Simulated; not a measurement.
{"formula": "NaLiMnO3", "space_group": "C2/m", "property": "effective masses", "method": {"name": "r²SCAN+U without spin–orbit coupling or phonons, as the bare bands' conductivity masses, averaged over each edge's carriers at 300 K", "program": "The DFT code and BoltzTraP2 26.3.1"}, "notes": ["A carrier's mass is the harmonic mean over directions.", "The distance to the next band is the least at one k-point, among the states within 0.1 eV of the edge.", "The moments are held in their order, which a real crystal may have lost at 300 K. Another order, even of nearly the same energy, can halve or double a heavy mass.", "These masses can depend strongly on the U, and with the same U two codes differed by a quarter in one of our tests. Real carriers in such a crystal may hop as small polarons, which are left out.", "The remaining notes are on the crystal's structure and ground state.", "In our tests on oxides, the gap in r²SCAN with a U missed measured ones by 0.5 eV on average, and was about as often too wide as too narrow.", "r²SCAN+U can choose the wrong magnetic order, or give one to a crystal that really has none."], "caution": "Some of these results are doubtful; see the notes after them.", "structure": {"cell": {"a": 5.138, "b": 8.85, "c": 5.411, "beta": 113.06}, "sites": [["Na", "2a", 0, 0, 0], ["Na", "2d", 0, 0.5, 0.5], ["Li", "4g", 0, 0.3366, 0], ["Mn", "4h", 0, 0.1672, 0.5], ["O", "4i", 0.2169, 0, 0.7173], ["O", "8j", 0.2237, 0.1927, 0.2844]], "relaxed_in": "r²SCAN+U (U = 1.7 eV on Mn)", "starting_structure": "a calculated one from the Open Quantum Materials Database"}, "values": {"electron_mass_mₑ": 2.7, "electron_masses_by_direction_mₑ": {"at 10° from [10−1]": 1.4, "along b": 4.4, "at 13° from [101]": 6.6}, "electron_density_of_states_mass_mₑ": 5.0, "effective_density_of_conduction_states_at_300_K_per_cm3": 2.8e+20, "distance_to_the_next_conduction_band_of_its_spin_eV": 0.08, "hole_mass_mₑ": 4.3, "hole_masses_by_direction_mₑ": {"along b": 2.9, "along a": 3.1, "normal to the ab plane": 39}, "hole_density_of_states_mass_mₑ": 9.4, "effective_density_of_valence_states_at_300_K_per_cm3": 7.3e+20, "distance_to_the_next_valence_band_of_its_spin_eV": 0.0}, "ground_state": {"method": "r²SCAN+U", "program": "dft", "energy_above_hull_meV_per_atom": 58, "magnetic_order": "antiferromagnetic"}, "notes_on_the_results": {"notes": ["HSE06 puts a band edge in another valley, so the masses may differ from these.", "The magnetic cell is twice as large as the crystal's primitive cell. That folds the bands, so the next band can be the same one, brought from another wavevector."], "on_the_method": {"known_error": "We have no test on magnets or on bands as narrow as its holes', whose masses depend strongly on the functional and the U, and whose real carriers often hop as small polarons."}}, "run_times": {"this_property": ["r²SCAN+U single point with band energies, 6 runs (24 atoms, 225 k-points, spin-polarised): from 14 s (bands at 1 k-point) to 82 s (bands at 282 k-points) on 16 vCPUs (Intel Xeon), summing to 5.3 min.", "BoltzTraP2, band interpolation and Boltzmann transport (24 atoms, 18 bands, 581 irreducible k-points): 12 s on 4 vCPUs (AMD EPYC).", "Together these used 85 vCPU-minutes."]}}